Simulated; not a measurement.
{"formula": "La2SiO4Se", "space_group": "Pbcm", "property": "point defect", "of": {"defect": "Se vacancy"}, "method": {"name": "r²SCAN supercell at one k-point, searched from several starting structures in PBEsol, corrected for its size, and set against HSE06's band edges", "program": "VASP 6.6.1, with our DFT code for the band edges and the permittivity, and pydefect 0.10.1 for the correction", "known_error": "Seven anion vacancies' levels were 0.6 eV from measured ones on average; formation energies were 0.5 eV off for Schottky and Frenkel pairs, nearly all in halides, and a like calculation of neutral oxygen vacancies was 0.8 eV off."}, "notes": ["Charges from +2 to 0 were calculated, in a supercell of 64 atoms whose images lie 9.7 Å apart. There, at one mean-value k-point, away from Γ, VASP relaxed six defect structures with PBEsol, and then, with r²SCAN, the best at each charge that the defect held. A relaxation stops, often at its first step in the second functional, once it is predicted to gain under 4 meV more in the first or 8 meV in the second, and that gain is counted. One that runs out of steps may have up to 50 meV left. The size correction (after Kumagai and Oba) uses a static permittivity of 16 to 32 by axis.", "The remaining notes are on the crystal's structure and ground state.", "The gap in r²SCAN is typically 20 to 30% too narrow, by our tests."], "caution": "Some of these results are doubtful; see the notes after them.", "values": {"host_band_gap_eV": 3.75, "stable_charges": [2, 1, 0], "further_charges_may_be_stable": true, "transition_levels": [{"charges": "+2/+1", "above_valence_band_eV": 1.88, "below_conduction_band_eV": 1.87}, {"charges": "+1/0", "above_valence_band_eV": 2.54, "below_conduction_band_eV": 1.21}], "formation_energy_with_fermi_level_at_valence_band_top_eV": {"+2": -2.48, "+1": -0.59, "0": 1.95}, "formation_energy_with_fermi_level_in_mid_gap_eV": 1.27, "growth_for_these_energies": {"favours_the_defect": "most", "chemical_potentials_from_elements_at_0_K_eV": {"Se": -2.74}, "in_equilibrium_with": ["elemental Si", "solid La₂O₂Se from the Materials Project", "solid La₂SiO₅ from the Materials Project"]}, "opposite_growth": {"chemical_potentials_from_elements_at_0_K_eV": {"Se": 0.0}, "in_equilibrium_with": ["elemental Se"], "adds_to_formation_energy_eV": 2.74}, "unpaired_electrons": {"+2": 0, "+1": 1, "0": 0}, "capture_of_a_carrier": {"charge_before": 1, "captures": "hole", "zero_phonon_line_eV": 1.88, "relaxation_energy_eV": 0.64, "mean_phonon_energy_meV": 38, "huang_rhys_factor": 16.8, "classical_barrier_to_nonradiative_capture_eV": 0.6, "emission_peak_if_radiative_eV": 1.24, "emission_width_at_300_K_eV": 0.47}}, "structure": {"cell": {"a": 6.303, "b": 7.346, "c": 11.221}, "sites": [["La", "4c", 0.1067, 0.25, 0], ["La", "4d", 0.3754, 0.5381, 0.25], ["Si", "4c", 0.6114, 0.25, 0], ["O", "8e", 0.2341, 0.5789, 0.0325], ["O", "8e", 0.4529, 0.2313, 0.6154], ["Se", "4d", 0.0803, 0.8989, 0.25]], "relaxed_in": "r²SCAN", "starting_structure": "a calculated one from the Materials Project"}, "ground_state": {"method": "r²SCAN", "program": "our DFT code", "energy_above_hull_meV_per_atom": 0, "magnetic_order": "none"}, "notes_on_the_results": {"notes": ["Aligned by the mean electrostatic potential, HSE06's valence-band top lies 0.29 eV below r²SCAN's, and its conduction-band bottom 0.53 eV above r²SCAN's, whose gap is 2.93 eV with the supercell's settings. Unless it is said below, a deep level stays put while those edges move, so its depth changes by that edge's shift.", "At a charge of +2, its 5 nearest La (at first 3.05 to 3.58 Å away) move about 0.2 Å outwards, its 8 nearest O (at first 3.32 to 3.52 Å away) move about 0.1 Å inwards, and its 2 nearest Si (at first 3.58 Å away) move about 0.05 Å inwards. At a charge of +1, with one unpaired electron and 61% of the atoms' spin on three La, its 5 nearest La (at first 3.05 to 3.58 Å away) move about 0.1 Å outwards, its 8 nearest O (at first 3.32 to 3.52 Å away) move about 0.05 Å inwards, and its 2 nearest Si (at first 3.58 Å away) move about 0.05 Å inwards. At a charge of 0, its 5 nearest La (at first 3.05 to 3.58 Å away) move by under 0.05 Å on average, its 8 nearest O (at first 3.32 to 3.52 Å away) move about 0.05 Å inwards, and its 2 nearest Si (at first 3.58 Å away) move about 0.05 Å inwards.", "At a charge of +1 the defect can capture a hole from the valence-band top, which frees 1.88 eV. The atoms then move, by 4.3 amu^½ Å in mass-weighted distance, and give 0.64 eV to phonons, so the emission peaks at 1.24 eV. Of that relaxation, 0.30 eV is the correction for the cell's size, mostly for the ions' polarisation beyond it. The motion and its forces are only those within the cell. By the forces that set off that motion, the phonons' mean energy is 38 meV, and so the Huang–Rhys factor is 17. That makes the band 0.37 eV wide at half its height in the cold, and 0.47 eV at 300 K. The two states' parabolas cross 0.60 eV up, which is the classical barrier to capture without light. Any error in HSE06's gap passes into these energies. Stiff modes rule the phonons' mean energy, so the Huang–Rhys factor is a lower bound. The hole is taken from its band's edge, though by this method it first traps itself in this crystal, by 0.40 eV, which would lower the zero-phonon line by as much. In our tests in GaN, this method's emission peaks were 0.15 to 0.9 eV too low.", "Much of the conduction-band bottom lies on La, whose 4f levels r²SCAN misplaces, so the defect's levels are less sure than usual. No run was made at a negative charge, since the search stops where PBEsol shows no level of the defect's own for more electrons, so such a state isn't ruled out.", "O₂ is taken as no richer than at 1000 K and 1 bar, and all else is at 0 K. With the Fermi level less than 1.24 eV above the valence-band top its energy is below zero, so it would form until it had pushed the Fermi level back.", "HSE06 often makes so wide a gap too narrow, by a few tenths of an eV or, in the widest, by over 2 eV, so levels may lie further from one edge or both than is given, and one just inside the true gap may be missed. The edges' error also passes into the formation energies of charged states, and of those with a shallow or localised carrier."]}, "run_times": {"this_property": ["Our DFT code, r²SCAN single point (32 atoms, 16 k-points): 63 s on 4 vCPUs (AMD EPYC 7R43).", "Our DFT code, HSE06 single point (32 atoms, 16 k-points): 3.7 min on 16 vCPUs (Intel Xeon).", "Our DFT code, r²SCAN single point with band energies (32 atoms, 54 k-points, bands at 4 k-points): 17 s on 16 vCPUs (Intel Xeon).", "Our DFT code, r²SCAN DFPT Γ-point phonons, permittivity and Born charges with their ground state (32 atoms, 36 k-points, further k-points of its own for the field's response): 3.6 min on 16 vCPUs (AMD EPYC).", "pydefect, finite-size charge corrections, 8 runs: 2 to 3 s each on 4 vCPUs (AMD EPYC), summing to 19 s.", "Its runs, timed or not, include those on the perfect crystal, and any on an element, but not those behind its hull of competing phases."]}}